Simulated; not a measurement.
{"material": "amorphous Ti₆₀Ta₂₁Nb₁₉ oxide", "nominal_atomic_percent": {"Nb": 5.94, "O": 68.75, "Ta": 6.56, "Ti": 18.75}, "how_its_cells_were_made": "The learned potential PET-MAD-S 1.6 cooled 6 melts of about 96 atoms (starting temperature 2600 to 3500 K) at 58 to 77 K/ps, with its pressure corrected to DFT's, to 45% of their starting temperature, and then to 300 K in a few ps. VASP, in r²SCAN+rVV10 without spin, then relaxed each glass's atoms and volume at 0 K. Springs kept the hot anions from pairing. So fast a quench leaves more disorder than a real glass has, and the composition may really crystallise or unmix.", "cell": "Number 6 of 6. One cell's values scatter about the glass's.", "atoms_in_the_cell": {"Nb": 5, "O": 66, "Ta": 7, "Ti": 18}, "structure": {"method": "A learned potential's quench, last relaxed in r²SCAN+rVV10 by our DFT code.", "cubic_cell_side_angstrom": 10.587, "positions_angstrom": {"Nb": [[7.8, 3.36, 2.73], [7.96, 8.88, 10.37], [3.18, 4.55, 10.28], [7.87, 7.41, 4.42], [0.84, 5.62, 2.48]], "O": [[4.52, 1.13, 8.03], [8.0, 0.48, 6.64], [10.4, 1.07, 5.93], [9.68, 7.07, 3.77], [1.7, 8.59, 1.52], [7.83, 5.6, 5.02], [8.9, 8.8, 1.59], [9.5, 3.72, 3.28], [6.58, 7.93, 5.81], [8.12, 3.96, 9.96], [3.66, 3.55, 8.78], [5.17, 5.26, 2.87], [3.38, 2.74, 5.91], [2.82, 9.82, 4.14], [1.09, 3.74, 2.43], [5.91, 9.73, 7.79], [2.93, 5.65, 6.16], [2.53, 5.97, 9.14], [4.51, 7.61, 1.6], [6.72, 3.18, 4.19], [8.04, 8.29, 8.5], [8.73, 1.49, 3.19], [4.41, 7.49, 7.68], [2.25, 5.77, 1.38], [6.16, 2.84, 6.73], [6.9, 7.37, 2.94], [6.83, 5.91, 7.68], [4.09, 10.07, 2.07], [7.39, 6.91, 0.2], [9.57, 6.04, 8.96], [4.47, 1.98, 3.23], [10.26, 9.74, 7.84], [9.8, 2.32, 0.89], [3.01, 4.28, 3.93], [3.62, 3.38, 1.19], [1.68, 7.23, 3.62], [10.06, 5.78, 1.21], [8.45, 9.45, 4.43], [4.9, 1.06, 0.08], [0.79, 6.77, 6.84], [1.42, 1.77, 4.0], [0.73, 10.53, 10.26], [0.66, 5.25, 4.65], [9.78, 2.05, 8.92], [1.66, 1.65, 1.46], [9.97, 8.31, 10.08], [6.1, 9.18, 10.29], [7.01, 2.22, 1.26], [6.76, 10.39, 2.37], [10.43, 0.01, 2.37], [3.25, 9.72, 9.36], [2.25, 0.22, 6.84], [9.3, 7.91, 6.28], [7.48, 4.93, 1.69], [4.14, 7.46, 4.17], [1.8, 1.53, 8.85], [6.93, 1.55, 8.88], [4.93, 5.41, 0.04], [1.47, 8.24, 8.49], [5.33, 4.81, 5.54], [0.51, 9.3, 5.12], [1.08, 3.35, 6.95], [8.75, 3.62, 6.74], [5.46, 0.86, 5.43], [1.41, 3.7, 10.26], [8.43, 0.11, 10.54]], "Ta": [[10.1, 7.64, 8.17], [5.31, 0.85, 1.87], [3.2, 8.48, 2.78], [7.07, 4.59, 6.44], [5.83, 6.28, 1.43], [8.13, 2.05, 10.15], [9.44, 9.98, 6.14]], "Ti": [[1.94, 4.29, 5.55], [3.1, 2.16, 7.69], [0.19, 9.35, 0.96], [1.67, 0.2, 5.09], [0.42, 7.23, 5.02], [0.8, 2.03, 10.42], [6.23, 7.84, 7.53], [8.55, 10.26, 2.78], [10.54, 2.06, 2.68], [6.29, 0.92, 7.11], [4.89, 10.32, 9.37], [5.1, 2.56, 5.08], [1.63, 10.15, 8.61], [8.7, 5.55, 0.0], [10.07, 2.5, 7.16], [2.74, 2.76, 2.6], [4.24, 5.68, 4.39], [2.68, 6.91, 7.7]]}}, "density": {"method": "The volume that VASP's r²SCAN+rVV10 gave after the learned potential's quench.", "known_error": "It was 4% from the measured density (root mean square) in 45 oxide glasses and dense films.", "g_per_cm3": 5.11}, "thermal_conductivity": {"method": "Calculated by the harmonic theory of Allen and Feldman, in r²SCAN+rVV10 without spin, by our plane-wave PAW DFT code. That relaxed the cell's atoms again at its volume, to 0.003 eV/Å, and found its force constants by perturbation theory, at 500 eV and Γ. They were interpolated to 4×4×4 wavevectors, with the long-ranged forces of the Born charges. A mode's diffusivity sums its couplings to the others by the heat flux, and we gave that sum's delta function a Gaussian's standard deviation of 1.2 meV, which is four spacings of the lower half of the modes. The modes have Bose–Einstein statistics, and the structure is frozen at every temperature. Anharmonicity, the long free paths of sound waves, any electrons' heat and a film's interfaces are left out.", "known_error": "It usually reads low, and it failed its check on films. For about 55 bulk oxide glasses at room temperature, it gave a median 0.8 of the measured value, and 0.65 to 1.1 for eight in ten. About a quarter of those were measured as diffusivities, which we multiplied by our own heat capacities. For 19 oxide and nitride films the median was 0.8 too, but that range was 0.5 to 1.6, and it predicted the changes between one laboratory's films no better than assuming none. In–Zn and In–Ga–Zn oxides read 0.45 to 0.75, and no oxide of Hf or Zr could be checked. Other temperatures are nearly unchecked, and the cold values can be much lower still, as Si₃N₄'s was at 100 K.", "at_300_k_w_per_m_k": 0.932, "along_x_y_and_z_at_300_k_w_per_m_k": [1.0, 0.895, 0.897], "by_temperature_w_per_m_k": {"100 K": 0.428, "150 K": 0.618, "200 K": 0.756, "250 K": 0.858, "300 K": 0.932, "400 K": 1.03, "500 K": 1.08, "600 K": 1.12}}, "dielectric_response": {"method": "Perturbation theory in r²SCAN+rVV10 by our DFT code, on a shifted 2×2×2 mesh, with the ions' part from the harmonic modes at Γ. One soft mode can dominate that part in a cell.", "known_error": "These weren't themselves checked against measurements. In 356 oxide cells both constants were a median 2% above those of a method in VASP, whose static constant erred by about 25% against measured oxides. That one was 1.6 to 1.8 times too high for five of nine films with much La or Zr, and only 0.4 to 0.6 of the four highest measured constants, those of Nb₂O₅, SrTa₂O₆, LaLuO₃ and a bismuth borate.", "electronic_dielectric_constant": 5.14, "static_dielectric_constant": 25.9, "mean_born_charges_e": {"Nb": 6.41, "O": -2.65, "Ta": 6.76, "Ti": 5.32}}, "run_times": ["r²SCAN+rVV10 relaxation, perturbation theory with a field and Allen–Feldman sums in our DFT code (96 atoms): 508 s on 16 vCPUs (AMD EPYC)."]}